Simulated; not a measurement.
{"formula": "BiZrIrO6", "space_group": "P-31c", "property": "band gap", "method": {"name": "HSE06, without phonons or spin–orbit coupling", "program": "dft", "known_error": "In our one test on a magnet of a 4d or 5d metal HSE06's gap was about 2 eV wider than the measured one, and in 44 magnetic insulators of 3d metals it missed by 0.7 eV on average."}, "notes": ["Spin–orbit coupling, which is left out, may narrow or close this gap.", "In our tests on 266 insulators with bismuth, it took 0.45 eV off the gap in the median, and up to 1.7.", "HSE06's band edges were sought on its k-mesh, at points where the ground state's bands lie at or near their edges, and where its own levels pointed to a narrower gap. So a place that symmetry doesn't fix is usually taken from those bands, and is only rough.", "HSE06 with spin–orbit coupling isn't set up here for magnets.", "An atomic sphere holds only a third to three quarters of a 4d or 5d ion's spin.", "Coordinates of k are in the reciprocal axes of the conventional cell.", "The remaining notes are on the crystal's structure and ground state.", "Without a U, r²SCAN can turn an insulating oxide or halide with moments into a metal.", "The magnetic orders were compared without spin–orbit coupling, which is strong on Ir, and can change which is lowest.", "r²SCAN can give a metal moments that are too large, or that the real one lacks, and can choose the wrong order."], "caution": "Some of these results are doubtful; see the notes after them.", "values": {"band_gap_eV": 0.75, "gap_type": "direct", "valence_top_at": "near k = (0.46, −0.15, 0.4)", "conduction_bottom_at": "near k = (0.46, −0.15, 0.4)", "least_direct_gap_eV": 0.75, "band_gap_with_spin_orbit_eV": null, "sizes_of_the_largest_moments_within_atomic_spheres_μB": {"Ir": 0.91, "O": 0.13}}, "structure": {"cell": {"a": 5.328, "c": 9.907}, "sites": [["Bi", "2b", 0, 0, 0], ["Zr", "2c", "1/3", "2/3", 0.25], ["Ir", "2d", "2/3", "1/3", 0.25], ["O", "12i", 0.0178, 0.3692, 0.6386]], "relaxed_in": "r²SCAN", "starting_structure": "a calculated one from the Alexandria database"}, "ground_state": {"method": "r²SCAN", "program": "dft", "energy_above_hull_meV_per_atom": 114, "band_gap_eV": 0.0, "band_gap_with_spin_orbit_eV": 0.0, "magnetic_order": "ferromagnetic"}, "notes_on_the_results": {"notes": ["Both edges belong to the minority spin.", "HSE06's state is the lower of two that were found with the d or f orbitals filled differently, by 16 meV per atom.", "HSE06 can hold up moments and open a false gap in a compound of a 4d or 5d metal that is really a metal, as many ruthenates and molybdates are.", "The structure was relaxed as a metal's, since r²SCAN leaves it no gap.", "The remaining notes are on the crystal's structure and ground state.", "The Ir ions lie on a symmetry axis and, by a rough count from the net moment, may have their d level partly filled. Uniform strains that split it led to no clearly lower state, but no run started from a Jahn–Teller distortion that alternates from ion to ion. So r²SCAN could have missed a gap that needs such a distortion, or an order of the orbitals or charges.", "Spin–orbit coupling takes the ground state's density of states at the Fermi level from 0.27 to 0.18 per eV per atom."]}, "run_times": {"this_property": ["HSE06 single point with band energies (18 atoms, 75 k-points, bands at 14 k-points, spin-polarised): 10 min on 16 vCPUs (AMD EPYC).", "PBEsol+U single point, 3 runs (18 atoms, 12 k-points, spin-polarised): 10 to 73 s each on 4 vCPUs (AMD EPYC), summing to 1.7 min.", "PBEsol+U search for the lowest filling of the orbitals (18 atoms, 12 k-points, spin-polarised, light settings): 3.0 min on 4 vCPUs (AMD EPYC).", "PBEsol+U single point, 3 runs (18 atoms, 12 k-points, spin-polarised): 9 to 16 s each on 4 vCPUs (AMD EPYC), summing to 39 s.", "HSE06 single point with band energies, 4 runs (18 atoms, 75 k-points, spin-polarised): from 4.2 min (bands at 20 k-points) to 5.9 min (bands at 21 k-points) on 16 vCPUs (AMD EPYC), summing to 19 min.", "Together these used 8.2 vCPU-hours."]}}